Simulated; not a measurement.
{"formula": "HfSi2", "space_group": "P6_222", "property": "orbital make-up of the electronic states", "method": {"name": "r²SCAN, with Löwdin's projections of the states", "program": "our DFT code", "known_error": "In our tests on 61 crystals, our DFT code and VASP agreed within 0.05 eV on a centre and 1 point on a share nine times in ten, but another choice of orbitals often changes a share by 10 to 60% of itself, and typically moves a centre by 0.1 eV, or by 0.3 for an early metal's d and 0.7 for a metal's p."}, "notes": ["Our DFT code projects the states on free atoms' orbitals, made orthogonal by Löwdin's method, and our own script averages over energy, so counts and shares are approximate.", "A shell's centre is the mean energy of the middle 80% of its filled states, over all its element's atoms, and its marks are the means around their 10% and 90% points. Its count includes its share of the bonds, so a formally empty shell has one too.", "Energies are from the Fermi level, and states are counted down to −17 eV. A shell may have gaps between its marks, so its centre is a mean and needn't be a level. Weight in a distant band can pull a mark far out, and the centre too.", "Densities of states are of both spins, and are converged to about 5%, except beside narrow peaks and in dips. Those at the Fermi level are averaged over about 0.1 eV, so beside a steep edge they take in its tail.", "The rest of the states lies in shells that aren't named, such as most elements' outer s, or in no orbital, as between the atoms. Most metals' empty p shells aren't projected on, so their neighbours' counts and shares take in part of that weight.", "These states are calculated without spin–orbit coupling, which would split Hf 5d."], "caution": "The crystal's structure or ground state is in some doubt; see the notes after the results.", "values": {"filled_shells": {"Hf 5d": {"electrons_per_atom": 3.4, "centre_eV": -2.47, "lower_mark_eV": -7.5, "upper_mark_eV": -0.5}, "Si 3p": {"electrons_per_atom": 2.7, "centre_eV": -3.36, "lower_mark_eV": -8.4, "upper_mark_eV": -0.8}}, "states_at_the_fermi_level_per_eV_per_atom": 0.33, "mean_states_per_eV_per_atom_in_ranges_from_the_fermi_level": {"−1.5 to 0 eV": 0.71, "−0.3 to 0 eV": 0.37, "0 to 0.3 eV": 0.3, "0 to 1.5 eV": 0.26}, "shares_at_the_fermi_level_percent": {"Hf 5d": 58, "Si 3p": 33, "the rest": 9}, "states_at_the_fermi_level_per_eV_per_atom_of_its_element": {"Hf 5d": 0.57, "Si 3p": 0.16}}, "structure": {"cell": {"a": 4.935, "c": 6.83}, "sites": [["Hf", "3c", 0.5, 0, 0], ["Si", "6i", 0.1585, 0.317, 0]], "relaxed_in": "r²SCAN", "starting_structure": "a calculated one from the Alexandria database"}, "ground_state": {"method": "r²SCAN", "program": "our DFT code", "energy_above_hull_meV_per_atom": 112, "magnetic_order": "none"}, "notes_on_the_results": {"notes": ["Within 1.5 eV of the Fermi level the density of states, per eV and atom and averaged over about 0.1 eV, is highest (1.04) at −1.00 eV. It stays above half of that from −2.08 to −0.43 eV, which reaches beyond those 1.5 eV. Within 1.5 eV of the Fermi level it is lowest (0.17) at +0.90 eV.", "The remaining notes are on the crystal's structure and ground state.", "Another structure of this formula, a measured one (COD 1538646) in space group Cmcm, lies 102 meV per atom below the crystal."]}, "run_times": {"this_property": ["Our DFT code, r²SCAN single point with density of states (9 atoms, 320 k-points, 2,250-point k-mesh for the density of states): 54 s on 4 vCPUs (AMD EPYC)."]}}